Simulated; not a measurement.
{"formula": "Pd2AgZn2", "space_group": "P4/mbm", "property": "plasma frequency and Fermi velocity", "method": {"name": "r²SCAN", "program": "The DFT code and BoltzTraP2 26.3.1", "known_error": "In our tests on 28 metals, its plasma frequencies missed the measured ones by 13% in the median and were mostly too high, most of all in the magnets Fe and FeSn, at 1.7 and 2.6 times the measured."}, "notes": ["BoltzTraP2 interpolated the bands from 345 irreducible k-points. The sums over the Fermi surface are at 300 K, without spin–orbit coupling. The plasma frequency is Drude's, unscreened. All electrons are taken to have one mean free path λ, which isn't calculated. Correlations that make electrons heavier are left out."], "structure": {"cell": {"a": 7.224, "c": 2.889}, "sites": [["Pd", "4g", 0.1602, 0.6602, 0], ["Ag", "2b", 0, 0, 0.5], ["Zn", "4h", 0.364, 0.864, 0.5]], "relaxed_in": "r²SCAN", "starting_structure": "a calculated one from the Alexandria database"}, "values": {"plasma_frequency_eV": 6.35, "rms_fermi_velocity_1e5_m_per_s": 9.5, "resistivity_times_mean_free_path_1e-16_ohm_m2": 12.2, "lowest_plasma_frequency_eV": 6.34, "highest_plasma_frequency_eV": 6.36, "resistivity_times_mean_free_path_along_best_axis_1e-16_ohm_m2": 11.3, "resistivity_times_mean_free_path_along_worst_axis_1e-16_ohm_m2": 12.7}, "ground_state": {"method": "r²SCAN", "program": "dft", "energy_above_hull_meV_per_atom": 91, "magnetic_order": "none"}, "notes_on_the_results": {"notes": ["The plasma frequency is 6.34 eV in the ab plane and 6.36 along c, with a root mean square of 6.35. On their own k-mesh, these sums have 0.26 states per eV and atom at the Fermi level.", "The resistivity times λ is 12.7 × 10⁻¹⁶ Ω m² in the ab plane and 11.3 along c, with a harmonic mean of 12.2."]}, "run_times": {"this_property": ["r²SCAN single point with band energies (10 atoms, 288 k-points, bands at 66 k-points): 27 s on 4 vCPUs (Intel Xeon).", "r²SCAN single point with band energies, 4 runs (10 atoms, 288 k-points): from 10 s (bands at 320 k-points) to 25 s (bands at 345 k-points) on 16 vCPUs, summing to 62 s.", "BoltzTraP2, band interpolation and Boltzmann transport, 3 runs (10 atoms, 7 bands): from 10 s (66 irreducible k-points) to 10 s (345 irreducible k-points) on 4 vCPUs (AMD EPYC), summing to 30 s.", "Together these used 20 vCPU-minutes."]}}